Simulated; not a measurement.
{"formula": "MgWO4", "space_group": "P2/c", "property": "how the gap and the moments change with volume and pressure", "method": {"name": "a calculation under pressure, starting from the crystal as relaxed in revPBE", "program": "our DFT code", "run_in": "revPBE", "as_run": ["Our DFT code calculated the response to pressure, in revPBE."], "in_general": "The crystal is held at 2% less and more volume, or 1% if its gap is narrow, with its shape and atoms relaxed, in the ground state's own method and magnetic order. The gap is that method's own, and not a hybrid's. No slope counts where the two sides differ widely, as when another band edge or spin state takes over. Our DFT code or VASP gives each cell's forces, stress, moments and levels. Our DFT code relaxes the atoms, and our own scripts do so for VASP, whose stress they correct for its cutoff. They also choose the cells and take differences."}, "structure": {"cell": {"a": 4.778, "b": 5.812, "c": 5, "beta": 90.78}, "sites": [["Mg", "2e", 0, 0.1748, 0.25], ["W", "2f", 0.5, 0.6808, 0.25], ["O", "4g", 0.2445, 0.1268, 0.6013], ["O", "4g", 0.2865, 0.3923, 0.0613]], "relaxed_in": "revPBE", "starting_structure": "a measured one from the Crystallography Open Database"}, "values": {"gap's_slope_with_the_logarithm_of_the_volume_in_eV": -0.75, "gap's_slope_with_pressure_in_meV_per_GPa": 6.3, "least_direct_gap's_slope_with_the_logarithm_of_the_volume_in_eV": -1.09, "growth_of_the_moments_for_1%_more_volume_in_%": null, "bulk_modulus_under_hydrostatic_pressure_in_GPa": 119}, "notes_on_the_results": {"notes": ["Our DFT code calculated the response to pressure, in revPBE.", "Under pressure: with 2% less and more volume (steps of 0.02 in ln V), and the shape and atoms relaxed, the pressure changes by +2.53 and −2.23 GPa, which is a bulk modulus of 119 GPa. Each 1% of volume changes a by 0.35%, b by 0.43% and c by 0.22%.", "The revPBE gap changes by +17 meV when squeezed and by −13 meV when stretched, so dE/d ln V is −0.75 eV and dE/dP is 6.3 meV per GPa.", "The least direct gap changes by +24 meV when squeezed and by −20 meV when stretched, so its dE/d ln V is −1.09 eV and its dE/dP is 9.1 meV per GPa."]}, "run_times": {"this_calculation": ["Our DFT code, revPBE relaxation in a fixed cell, 7 runs (12 atoms, 300 k-points): from 12 s (3 steps) to 39 s (6 steps) on 16 vCPUs (Intel Xeon), summing to 2.4 min.", "Our DFT code, revPBE single point with band energies, 3 runs (12 atoms, 72 k-points, bands at 97 k-points): 9 to 16 s each on 4 vCPUs, summing to 34 s.", "Together these used 41 vCPU-minutes."]}}